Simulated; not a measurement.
{"material": "amorphous Al₅₃Si₄₇ oxynitride with 15% N", "family": "amorphous high-κ oxides", "design": {"base": "Al", "second": "Si", "second_percent": 47, "third": null, "third_percent": 0, "fourth": null, "fourth_percent": 0, "nitrogen": 15}, "nominal_atomic_percent": {"Al": 20.28, "N": 9.26, "O": 52.48, "Si": 17.98}, "method": "One cell of this glass, which learned potentials quenched from the melt and DFT then relaxed. One cell's values scatter about the glass's. Springs kept the hot anions from pairing. So fast a quench leaves more disorder than a real glass has, and the composition may really crystallise or unmix. VASP then calculated the cells in r²SCAN+rVV10 at one k-point, without spin. A cell counts as relaxed if no force is over 0.15 eV/Å. A learned potential proposes how the ions follow a strain or a field, and directions in which it slides are pinned. That can leave one cell's modulus a fifth too high. The moduli are Voigt's averages, an upper bound. Neighbours are counted within 1.32 times the cation's usual distance to its three nearest anions, and their means are over the cations. The mean bond length averages each kind of bond's median. The formation energy is from the elements' crystals and molecules, whose runs had their own cutoff and k-meshes, with no correction. The electrons' responses are plain r²SCAN's. The spectrum is of independent electrons on a finer mesh, with the empty bands raised by HSE06's shift. Tauc's line is fitted where α is 30,000 to 200,000 per cm, and no gap is given where it ends well below the cells' lowest transitions. The index is at 633 nm, from ε∞ in a finite field, with that spectrum's dispersion.", "check_against_measurements": {"summary": "Against measurements on dense films and bulk glasses of oxides and oxynitrides, this method's mean error, and its root-mean-square error in a change, were: density 1% low and 5% (45 cases); Young's modulus 18% low and 21% (29 cases); index 1% high and 3% (34 cases); dielectric constant κ 3% low and 37% (76 cases); Tauc gap 13% low and 23% (31 cases, and 1 with no value). Over amorphous materials of all sorts, they were 1% high and 2% for 50 bond lengths, and 1% high and 13% for 53 coordination numbers. No formation energy or thermal conductivity was compared.", "properties": {"density": {"bar": "met", "least_change_taken_as_resolved": "12%"}, "Young's modulus": {"bar": "missed, with an error in a change of 21% (23% among films), against a bar of 11% and 64% for predicting no change", "least_change_taken_as_resolved": "26%"}, "refractive index": {"bar": "missed, with an error in a change of 4.1% among films, against a bar of 3.5% and 19% for predicting no change", "least_change_taken_as_resolved": "7%"}, "dielectric constant κ": {"bar": "missed, with an error in a change of 37% (45% among films), against a bar of 15% and 90% for predicting no change", "least_change_taken_as_resolved": "57%"}, "Tauc gap": {"bar": "missed, with an error in a change of 23%, against a bar of 9% and 39% for predicting no change", "least_change_taken_as_resolved": "26%"}, "mean bond length": {"bar": "missed, with an error in a change of 2.7% among films, against a bar of 2% and 22% for predicting no change", "least_change_taken_as_resolved": "4%"}, "mean coordination number": {"bar": "missed, with an error in a change of 13% (15% among films), against a bar of 10% and 69% for predicting no change", "least_change_taken_as_resolved": "17%"}}}, "atoms_in_the_cell": {"Al": 19, "N": 9, "O": 51, "Si": 18}, "density_g_per_cm3": 2.805, "youngs_modulus_gpa": 138.481, "mean_coordination": 4.297, "mean_bond_length_angstrom": 1.747, "formation_energy_ev_per_atom": -2.755, "bulk_modulus_gpa": 97.748, "shear_modulus_gpa": 54.784, "failures": [], "structure_from_the_learned_potential": {"cubic_cell_side_angstrom": 10.514, "positions_angstrom": {"Al": [[8.634, 9.381, 4.761], [8.071, 7.877, 2.324], [5.362, 9.951, 2.263], [6.347, 8.556, 6.233], [3.143, 8.279, 1.94], [7.106, 8.62, 0.055], [0.701, 8.798, 3.753], [4.935, 2.195, 8.981], [2.834, 4.835, 8.579], [6.028, 5.415, 8.11], [2.252, 2.613, 10.262], [10.443, 1.707, 0.452], [8.931, 4.078, 1.984], [0.317, 2.35, 7.718], [1.376, 3.811, 5.206], [3.87, 9.471, 4.801], [3.65, 10.127, 9.941], [1.688, 8.234, 8.98], [9.294, 4.208, 5.165]], "N": [[0.479, 7.939, 10.493], [3.245, 6.908, 0.682], [9.988, 5.755, 1.914], [4.362, 8.381, 3.317], [3.802, 3.262, 8.033], [2.184, 4.784, 2.417], [6.736, 6.736, 2.819], [4.015, 2.6, 2.489], [7.985, 5.42, 5.536]], "O": [[6.419, 2.094, 3.839], [4.56, 0.324, 3.814], [1.06, 4.149, 8.215], [7.819, 2.764, 6.003], [1.231, 8.932, 7.465], [7.291, 4.403, 1.674], [5.409, 4.69, 6.46], [9.157, 2.288, 8.222], [0.889, 1.954, 9.45], [4.896, 0.303, 8.8], [1.879, 9.933, 10.031], [1.534, 2.325, 1.364], [4.802, 5.079, 1.557], [6.772, 8.962, 4.366], [3.625, 1.511, 10.452], [5.764, 4.602, 3.909], [4.113, 9.513, 1.016], [8.792, 3.236, 3.738], [5.739, 6.882, 5.263], [4.659, 8.973, 6.211], [2.795, 4.329, 10.372], [9.384, 2.883, 0.916], [6.922, 10.031, 6.968], [2.77, 4.522, 5.974], [1.416, 7.19, 3.422], [4.414, 5.889, 8.821], [6.993, 6.822, 7.622], [6.897, 9.129, 1.737], [10.38, 9.484, 5.252], [0.288, 4.993, 4.356], [8.477, 0.595, 4.525], [4.349, 2.464, 5.353], [5.845, 7.536, 10.11], [6.583, 1.782, 8.177], [9.904, 5.621, 9.744], [8.459, 7.514, 0.591], [9.378, 8.553, 3.279], [7.311, 9.963, 9.543], [5.494, 3.032, 10.42], [1.726, 6.398, 8.513], [9.819, 6.175, 7.252], [1.007, 0.976, 6.793], [1.774, 2.615, 4.031], [3.544, 8.434, 9.081], [5.813, 0.939, 1.483], [8.296, 8.109, 6.04], [1.575, 9.295, 2.144], [10.491, 3.339, 6.145], [2.134, 9.642, 4.966], [7.255, 4.211, 8.264], [10.17, 0.048, 0.834]], "Si": [[2.34, 3.045, 2.615], [7.782, 2.818, 7.679], [1.078, 9.977, 6.271], [0.28, 5.579, 8.407], [4.308, 7.23, 9.875], [8.358, 6.632, 6.671], [4.824, 1.935, 3.889], [4.869, 2.117, 1.057], [3.253, 5.308, 1.184], [0.822, 5.753, 2.971], [6.166, 5.208, 2.401], [7.872, 2.032, 4.49], [5.814, 7.717, 3.806], [6.336, 5.344, 5.207], [0.786, 9.457, 0.66], [6.498, 0.102, 8.354], [4.048, 3.633, 6.416], [9.923, 6.708, 0.448]]}}, "structure_relaxed_by_dft": {"cubic_cell_side_angstrom": 10.508, "positions_angstrom": {"Al": [[8.632, 9.384, 4.754], [8.067, 7.872, 2.324], [5.353, 9.94, 2.26], [6.355, 8.54, 6.236], [3.126, 8.275, 1.949], [7.11, 8.621, 0.056], [0.7, 8.804, 3.744], [4.929, 2.19, 8.98], [2.838, 4.835, 8.583], [6.024, 5.417, 8.115], [2.252, 2.611, 10.254], [10.438, 1.708, 0.447], [8.921, 4.079, 1.978], [0.317, 2.347, 7.716], [1.37, 3.808, 5.207], [3.877, 9.467, 4.809], [3.645, 10.12, 9.939], [1.688, 8.234, 8.973], [9.289, 4.207, 5.164]], "N": [[0.481, 7.932, 10.489], [3.24, 6.904, 0.69], [9.968, 5.761, 1.92], [4.36, 8.378, 3.319], [3.8, 3.26, 8.03], [2.168, 4.775, 2.42], [6.733, 6.726, 2.816], [4.002, 2.586, 2.492], [7.982, 5.423, 5.533]], "O": [[6.417, 2.103, 3.83], [4.568, 0.317, 3.819], [1.067, 4.145, 8.213], [7.809, 2.771, 5.996], [1.218, 8.919, 7.455], [7.278, 4.387, 1.669], [5.405, 4.691, 6.465], [9.147, 2.263, 8.212], [0.888, 1.954, 9.441], [4.896, 0.295, 8.804], [1.875, 9.926, 10.019], [1.538, 2.307, 1.36], [4.789, 5.062, 1.562], [6.78, 8.95, 4.364], [3.628, 1.512, 10.437], [5.751, 4.6, 3.91], [4.1, 9.508, 1.019], [8.787, 3.247, 3.729], [5.737, 6.88, 5.26], [4.668, 8.977, 6.22], [2.792, 4.322, 10.373], [9.393, 2.895, 0.91], [6.929, 10.029, 6.953], [2.773, 4.517, 5.955], [1.421, 7.196, 3.399], [4.415, 5.88, 8.832], [6.982, 6.831, 7.609], [6.89, 9.123, 1.738], [10.378, 9.495, 5.243], [0.288, 4.994, 4.359], [8.478, 0.602, 4.51], [4.351, 2.454, 5.355], [5.847, 7.539, 10.103], [6.567, 1.783, 8.16], [9.9, 5.618, 9.739], [8.454, 7.517, 0.588], [9.376, 8.55, 3.274], [7.317, 9.961, 9.532], [5.503, 3.027, 10.415], [1.732, 6.398, 8.522], [9.818, 6.176, 7.25], [1.039, 0.984, 6.794], [1.751, 2.603, 4.034], [3.54, 8.428, 9.08], [5.81, 0.934, 1.491], [8.306, 8.114, 6.037], [1.569, 9.306, 2.141], [10.478, 3.338, 6.149], [2.139, 9.633, 4.961], [7.254, 4.213, 8.263], [10.154, 0.052, 0.827]], "Si": [[2.326, 3.032, 2.619], [7.777, 2.815, 7.674], [1.086, 9.975, 6.265], [0.288, 5.577, 8.404], [4.305, 7.226, 9.88], [8.358, 6.635, 6.665], [4.823, 1.932, 3.886], [4.871, 2.116, 1.061], [3.242, 5.304, 1.192], [0.814, 5.752, 2.971], [6.158, 5.199, 2.399], [7.869, 2.041, 4.479], [5.811, 7.71, 3.801], [6.33, 5.34, 5.207], [0.778, 9.455, 0.655], [6.496, 0.102, 8.342], [4.047, 3.629, 6.413], [9.915, 6.704, 0.449]]}}, "run_times": ["melt and quench on the learned potential PET-MAD-S 1.6 (with VASP's single points, to correct its pressure), 6 runs (97 to 102 atoms): 3,595 to 14,455 s each on 4 vCPUs (AMD EPYC, Intel Xeon).", "r²SCAN+rVV10 relaxation in VASP, 6 runs (97 to 102 atoms): 211 to 475 s each on 16 vCPUs (AMD EPYC, Intel Xeon).", "r²SCAN response to a field in VASP, 4 runs (99 to 102 atoms): 532 to 2,235 s each on 16 vCPUs (AMD EPYC, Intel Xeon).", "r²SCAN+rVV10 force constants in VASP, 4 runs (99 to 102 atoms): 295 to 705 s each on 16 vCPUs (AMD EPYC, Intel Xeon).", "r²SCAN+rVV10 elastic constants in VASP, 6 runs (97 to 102 atoms): 428 to 871 s each on 16 vCPUs (AMD EPYC, Intel Xeon).", "HSE06 levels in VASP, 4 runs (99 to 102 atoms): 140 to 185 s each on 16 vCPUs (AMD EPYC).", "r²SCAN optical spectrum in VASP, 4 runs (99 to 102 atoms): 440 to 639 s each on 16 vCPUs (AMD EPYC).", "r²SCAN response to a field in VASP (again, by damped steps, as the Born charges had missed their sum rule) (102 atoms): 2,132 s on 16 vCPUs (AMD EPYC)."]}